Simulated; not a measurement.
{"formula": "TlCr2PaO8", "space_group": "C2/m", "property": "electric field gradients and quadrupole couplings", "method": {"name": "r²SCAN", "program": "dft", "known_error": "In our tests on 74 crystals, none a known magnet or with a U, 83 quadrupole couplings lay typically 10% from the measured ones, but small ones can be far off, and in four salts with nearly degenerate d orbitals Fe's Mössbauer splittings were mostly 1.6 to 3 times too large."}, "notes": ["The gradients are for atoms at rest. Vzz is the tensor's principal value of largest size. A coupling is the size of eQVzz/h, for the isotope's tabulated quadrupole moment Q (Stone, IAEA, INDC(NDS)-0833, 2021). A site's number counts its element's sites in the structure's order.", "Spin–orbit coupling is left out, which can move the gradients at and beside Tl and Pa. In our tests it moved some heavy elements' by next to nothing, and Bi's in Bi₂Se₃ by over half.", "We haven't compared a gradient at Tl with measurement, so the known error doesn't cover it.", "The gradients are those of the magnetic state, whose order, uneven filling of the orbitals or slight distortion can give a site a gradient or an asymmetry that the structure's symmetry forbids. Where it makes a site's atoms differ, the largest is given. An NQR line leaves out the hyperfine field of that order, which would split it.", "The remaining notes are on the crystal's structure and ground state.", "Few compounds of Pa have been made, so a missing competing phase is likelier than usual.", "r²SCAN can choose the wrong magnetic order, or give one to a crystal that really has none."], "caution": "Some of these results are doubtful; see the notes after them.", "values": {"sites": {"Tl": {"Vzz_1e21_V_per_m2": -8.72, "asymmetry": 0.2}, "Cr": {"Vzz_1e21_V_per_m2": -7.09, "asymmetry": 0.12, "isotope": "53Cr", "quadrupole_coupling_size_MHz": 25.7, "highest_NQR_line_MHz": 12.9}, "Pa": {"Vzz_1e21_V_per_m2": null}, "O1": {"Vzz_1e21_V_per_m2": -3.94, "asymmetry": 0.59, "Vzz_axis": "at 89° to its shortest bond (to Cr)", "isotope": "17O", "quadrupole_coupling_size_MHz": 2.44, "highest_NQR_line_MHz": 0.69}, "O2": {"Vzz_1e21_V_per_m2": -3.38, "asymmetry": 0.46, "Vzz_axis": "along a", "isotope": "17O", "quadrupole_coupling_size_MHz": 2.09, "highest_NQR_line_MHz": 0.605}, "O3": {"Vzz_1e21_V_per_m2": 5.18, "asymmetry": 0.6, "Vzz_axis": "towards a neighbouring Cr", "isotope": "17O", "quadrupole_coupling_size_MHz": 3.2, "highest_NQR_line_MHz": 0.906}}}, "structure": {"cell": {"a": 10.07, "b": 5.703, "c": 7.647, "beta": 91.32}, "sites": [["Tl", "2a", 0, 0, 0], ["Cr", "4i", 0.3329, 0, 0.2459], ["Pa", "2c", 0, 0, 0.5], ["O", "4i", 0.1831, 0, 0.3428], ["O", "4i", 0.3328, 0, 0.0377], ["O", "8j", 0.0755, 0.2585, 0.6776]], "relaxed_in": "r²SCAN", "starting_structure": "a calculated one from the Alexandria database"}, "ground_state": {"method": "r²SCAN", "program": "dft", "energy_above_hull_meV_per_atom": 122, "magnetic_order": "ferromagnetic", "kind_of_order_is_decided_in_this_method": false}, "notes_on_the_results": {"notes": ["In 10²¹ V/m², Vzz comes out as −17.4 (asymmetry 0.87) at Pa. That isn't given as a value, since the f shell may be partly filled, and this calculation can't be relied on for which of its orbitals are filled.", "By Löwdin's projections, O1's p orbital along the axis of Vzz holds 1.68 electrons, and the two across it 1.56 each on average; O2's p orbital along the axis of Vzz holds 1.62 electrons, and the two across it 1.50 each on average; O3's p orbital along the axis of Vzz holds 1.49 electrons, and the two across it 1.66 each on average. These counts move charge from anions to cations, so they compare only between sites with like neighbours, and to about 0.03 electron. In our tests an imbalance of under 0.2 electron followed the gradient poorly.", "Where the asymmetry is near 1, Vzz's sign and axis say little.", "The remaining notes are on the crystal's structure and ground state.", "The crystal's relaxation began in space group P-3m1 with 12 atoms in the primitive cell, and didn't keep that symmetry.", "The magnetic order is undecided, since the lowest states are too close to rank with confidence.", "The gap depends on the order: in r²SCAN and on the same k-points, another state, with opposed spins and no net moment, has a gap that is 0.27 eV wider.", "Without a U, the gap in r²SCAN of a compound with moments on an open d shell can be several times too narrow."]}, "run_times": {"this_property": ["r²SCAN single point with electric field gradients (24 atoms, 90 k-points, spin-polarised): 43 s on 16 vCPUs (Intel Xeon).", "r²SCAN single point (24 atoms, 90 k-points, spin-polarised): 60 s on 16 vCPUs (Intel Xeon).", "Together these used 27 vCPU-minutes."]}}